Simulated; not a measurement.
{"formula": "LiPN2", "space_group": "I-42d", "property": "Bader charges", "method": {"name": "r²SCAN, with Bader's analysis of the density", "program": "our DFT code", "known_error": "In our tests on over 100 crystals, our DFT code's and VASP's mean charges of an element differed by 0.01 e in the median, and by about 0.3 e at most, in perchlorates, where our DFT code's match a calculation with all the electrons."}, "notes": ["A Bader charge is not an oxidation state: in a salt it's usually smaller, and in an alloy it also counts how the atoms share the space.", "Our own script averages the atoms' charges, and gives any maximum of the density on a bond between two like atoms of a non-metal or metalloid to those atoms.", "The remaining notes are on the crystal's structure and ground state.", "The gap in r²SCAN is typically 20 to 30% too narrow, by our tests."], "values": {"mean_charges_e": {"Li": 0.89, "P": 3.61, "N": -2.25}, "mean_basin_volumes_Å3": {"Li": 3.1, "P": 3.4, "N": 15.3}}, "structure": {"cell": {"a": 4.527, "c": 7.252}, "sites": [["Li", "4a", 0, 0, 0], ["P", "4b", 0, 0, 0.5], ["N", "8d", 0.3314, 0.25, 0.125]], "relaxed_in": "r²SCAN", "starting_structure": "a measured one from the Crystallography Open Database"}, "ground_state": {"method": "r²SCAN", "program": "our DFT code", "energy_above_hull_meV_per_atom": 0, "magnetic_order": "none"}, "run_times": {"this_property": ["Our DFT code, r²SCAN single point with Bader charges (8 atoms, 8×8×8 k-mesh): 11 s on 4 vCPUs (AMD EPYC)."]}}